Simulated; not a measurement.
{"formula": "EuPdTl2", "space_group": "Cmcm", "property": "surface energy and work function", "of": {"face": "(0 0 1)", "termination": "Tl, with EuPd at 1.64 Å beneath it as cut"}, "method": {"name": "r²SCAN on a slab", "program": "dft", "known_error": "In our r²SCAN tests on four faces of Fe and Ni, work functions were 0.25 to 1.0 eV too low, and Fe's mean surface energy matched measurement; other magnets' are untested."}, "notes": ["The slab was started in the crystal's magnetic order, and no other was tried at the face.", "The surface stress is rough: in our test on one face of a metal, it went from 0.8 to 1.9 N/m with the mesh and the thickness.", "The moments are sizes, for each element's outermost atoms, however deep those lie. Each is within a sphere whose radius is about 0.4 of its atom's shortest bond, so a change in that bond at the face changes the value by that alone.", "The slab is bare and stoichiometric. A learned potential (PET-OMat) chose its cut and starting positions, from which r²SCAN relaxed it. A reconstruction may have been missed, and no other thickness was tried.", "The values leave out spin–orbit coupling.", "The remaining notes are on the crystal's structure and ground state.", "r²SCAN puts Eu's filled 4f levels too high, which narrows the gap of a compound of divalent Eu or closes it, and its volume can be 5% too small.", "r²SCAN can choose the wrong magnetic order in a metal."], "caution": "The crystal's structure or ground state is in some doubt; see the notes after the results.", "values": {"surface_energy_J_per_m2": 0.75, "work_function_eV": 3.78, "tensile_surface_stress_averaged_over_directions_N_per_m": 1.2, "outer_atoms_move_out_from_slab_middle_A": {"Tl": 0.0}, "moment_within_spheres_of_topmost_atoms_μB": {"Eu": 6.88}, "their_moment_within_spheres_in_the_crystal_μB": {"Eu": 6.85}}, "structure": {"cell": {"a": 4.473, "b": 10.915, "c": 8.168}, "sites": [["Eu", "4c", 0, 0.0676, 0.25], ["Pd", "4c", 0, 0.7834, 0.25], ["Tl", "8f", 0, 0.3562, 0.0497]], "relaxed_in": "r²SCAN", "starting_structure": "a measured one from the Crystallography Open Database", "slab": {"atoms": 16, "thickness_A": 16.3, "surface_cell": {"a": 4.47, "b": 5.9, "gamma": 67.7}}}, "ground_state": {"method": "r²SCAN", "program": "dft", "energy_above_hull_meV_per_atom": 0, "magnetic_order": "ferromagnetic", "kind_of_order_is_decided_in_this_method": false}, "notes_on_the_results": {"notes": ["The cut breaks 16.4 Eu–Tl (3.42 Å), 12.3 Tl–Tl (3.24 to 3.32 Å) and 8.2 Pd–Tl (2.88 Å) bonds per nm², for the two new faces together.", "The remaining notes are on the crystal's structure and ground state.", "The magnetic order is undecided, since the lowest states are too close to rank with confidence."]}, "run_times": {"this_property": ["The learned potential PET-OMat, first guess at the structure, which DFT may not use (8 atoms): 8 s on 4 vCPUs (AMD EPYC).", "The learned potential PET-OMat, screening and relaxations of candidate slabs, 3 runs (at most 96 atoms): from 17 s (1 face) to 2.2 min (14 faces) on 16 vCPUs (Intel Xeon), summing to 2.9 min.", "r²SCAN relaxation in a fixed cell, 3 runs (spin-polarised, cell with vacuum, 4 steps): from 37 s (16 atoms, 45 k-points) to 2.0 min (40 atoms, 20 k-points) on 16 vCPUs (AMD EPYC), summing to 3.3 min.", "r²SCAN single point, 6 runs (spin-polarised): from 29 s (16 atoms, 91 k-points, cell with vacuum) to 2.0 min (40 atoms, 35 k-points, cell with vacuum) on 16 vCPUs (AMD EPYC), summing to 6.0 min.", "Together these used 3.3 vCPU-hours.", "These runs were for 3 cuts of its faces together."]}}